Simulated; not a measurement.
{"material": "A free film of β (C2/m) Ga2O3 with (100) faces, 6 layers of cations thick, in a 2×1 cell, at its crystal's own lattice, with 2 × (H2O taken up) on each face of the cell", "series": ["A free film of β (C2/m) Ga2O3 with (100) faces, 6 layers of cations thick, in a 2×1 cell, at its crystal's own lattice, with n × (H2O taken up) on each face of the cell. What changes is the number n.", "A free film of β (C2/m) Ga2O3 with (100) faces, 6 layers of cations thick, in a 2×1 cell, at its crystal's own lattice, with both faces ended alike. What changes is the ending."], "method": "Plane-wave PAW DFT in VASP 6.6.1, with static nuclei and a 600 eV cutoff, on a neutral periodic film of Ga24O40H8 with 14 Å of vacuum and a dipole correction. It was cut from the crystal's r²SCAN+rVV10 structure (indexed on a cell of 12.246, 3.042 and 5.813 Å at 90.0°, 103.8° and 90.0°), with a face of 6.084 × 5.813 Å at 90.0°. Energies are on a 3×3 k-mesh. Levels are on a 3×4 one with Γ, which can miss a band's edge, and so are HSE06's energies, as differences from r²SCAN+rVV10's. One-shot HSE06 is HSE06's energy and levels on r²SCAN+rVV10's orbitals, without self-consistency. There is no vibrational energy, substrate or electrode. The learned potential PET-MAD, with an electrostatic term of ours, relaxed 740 arrangements of a face on 2 cuts of the crystal, with the inside held, and then 64 whole films. It also relaxed 4 starts made from the forms that like films take at another thickness or strain, in a smaller cell or in a like compound. With steps from PET-MAD, r²SCAN+rVV10 relaxed 5 structures, and this is the lowest that keeps the phase. The others ended +0.10, +1.16, +1.18 and +1.20 eV from it. No larger cell was searched, and no other phase unless this film or a like one fell into it. Its cations were cut only as they can be in the face's smallest cell. Every atom was free, with no symmetry. The other functionals' values are single points on that structure and on its crystal's. By our own marks, a film keeps its phase if at most a twentieth of its middle layers' bonds break, as few are new, and as vectors they lie within 0.35 Å of the crystal's on average. A bond that moves by over 1.2 Å counts as broken.", "known_errors": ["r²SCAN+rVV10's adsorption energies of water, with no vibrations, against 10 heats measured on oxides' powders: 39% off on average (our mark is 25%), and 10 are too large in size; the changes between them are 59% off (mark 50%), and 26 of 33 go the right way. This missed our marks.", "r²SCAN+rVV10's adsorption energies of water and ammonia, with no vibrations, against 6 from thermal desorption off single faces of TiO2 and MgO: 24% off on average (our mark is 25%), and 5 are too large in size; the changes between them are 40% off (mark 50%), and 6 of 6 go the right way. This met our marks.", "r²SCAN+rVV10's surface energies with water, against 7 measured on powders: 62% off on average (our mark is 25%), and 0 are too large in size; the changes between them are 92% off (mark 50%), and 13 of 17 go the right way. This missed our marks.", "The crystals' ionisation energies in HSE06, one-shot or self-consistent, against 9 from photoemission on oxides and GaN: 7% off on average (our mark is 10%), and 3 are too large in size; the changes between them are 71% off (mark 50%), and 24 of 27 go the right way. This missed our marks.", "A search with twice the effort, from another seed, found a lower form, by over 0.02 J/m², in 3 of 34 films with an ending or moved ions that keep their phase. The largest gain was 0.09 J/m², or 8% of their mean surface energy.", "The records give the forms so found, but a film with no such start may have missed as much.", "With hydrogen on the faces, the levels depend on which of several nearly tied arrangements is lowest. In 33 of our first 94 watered films with several forms, those within 0.1 eV of each other differed by over 0.5 eV in the vacuum's step, and by up to 1.9 eV, or 30% of an ionisation energy.", "In PBEsol, Quantum ESPRESSO's energies for each area differ from VASP's by 1.1% on average, in 82 of our bare films.", "On average over the 11 of our bare Ga2O3 films that had both, one-shot HSE06 differs from self-consistent HSE06 by 0.3% in the energy for each area, +0.09 eV (+1.2%) in the ionisation energy and +0.02 eV (+0.5%) in the gap."], "thickness_at_the_crystal's_density_nm": 1.78, "r²SCAN+rVV10_phase": "Of the 52 bonds that its middle has as cut, it has broken 0, and it has made 0 new. As vectors they lie 0.00 Å from the crystal's. The coordination there is 4.9. So it keeps its phase.", "energies": {"about": "The film's energy over that of its crystal and the gases, for the area of its two faces, so it's their mean. The cell takes up 4 H2O, as free molecules at 0 K.", "surface_energy_J_per_m2": {"r²SCAN+rVV10": -0.126, "r²SCAN": -0.206, "PBEsol": -0.336, "LDA": -0.518, "one-shot HSE06": -0.163}, "the_compound's_usual_phase": "β (C2/m)", "the_film's_energy_over_that_phase's_crystal_and_the_gases_meV_per_cation": {"r²SCAN+rVV10": -23.1, "r²SCAN": -37.8, "PBEsol": -61.9, "LDA": -95.3, "one-shot HSE06": -29.9}, "coverage": "5.65 × (H2O taken up) per nm²", "energy_of_the_change_from_the_bare_film_eV": {"for": "each (H2O taken up)", "r²SCAN+rVV10": -1.119, "r²SCAN": -0.97, "PBEsol": -1.022, "LDA": -1.426, "one-shot HSE06": -0.773, "methods_agree_on_the_sign": "yes"}}, "r²SCAN+rVV10_stress": {"about": "The film's stress beyond its crystal's, as the mean of its two faces. It's positive where a face would shrink, and x is along the cell's first axis.", "surface_stress_N_per_m": {"xx": 0.07, "yy": 0.07, "xy": -0.09}}, "levels_eV": {"the_top's_vacuum_over_the_bottom's": {"r²SCAN+rVV10": 0.0, "r²SCAN": 0.0, "PBEsol": 0.0, "LDA": 0.0}, "about_the_edges": "Against the vacuum beside each face. The film's own edges are its last filled and first empty levels, wherever in the film they lie. The crystal's edges are those of the bulk, placed by the mean potential at the middle layers' cations, so they leave out surface states and confinement.", "the_film's_own_edges": {"r²SCAN+rVV10": {"top": {"ionisation_energy": 7.32, "electron_affinity": 4.1}, "bottom": {"ionisation_energy": 7.32, "electron_affinity": 4.1}, "gap": 3.23}, "one-shot HSE06": {"top": {"ionisation_energy": 8.17, "electron_affinity": 3.77}, "bottom": {"ionisation_energy": 8.17, "electron_affinity": 3.78}, "gap": 4.39}}, "the_crystal's_edges": {"r²SCAN+rVV10": {"top": {"ionisation_energy": 7.28, "electron_affinity": 4.34}, "bottom": {"ionisation_energy": 7.28, "electron_affinity": 4.34}, "gap": 2.94}, "one-shot HSE06": {"top": {"ionisation_energy": 8.13, "electron_affinity": 4.01}, "bottom": {"ionisation_energy": 8.13, "electron_affinity": 4.01}, "gap": 4.12}}, "change_in_the_crystal's_ionisation_energy_from_the_bare_film_as_the_faces'_mean": {"r²SCAN+rVV10": -0.05, "one-shot HSE06": -0.05, "methods_agree_on_the_sign": "too close to tell"}}, "r²SCAN+rVV10_structure": {"about": "Coordinations are Hoppe's effective ones, with their weighted bond lengths. An anion's charge is Bader's, with its hydrogens'. A face's anions are those down to 1.2 Å under its outer layer of cations.", "space_group_within_0.05_A": "P-1", "its_cut_leaves_two_like_faces": true, "the_crystal": {"coordination": 4.9, "bond_A": 1.931, "bader_charge_e": 1.95, "anions": ["8 O on 3 cations at 1.89 Å, -1.30 e", "4 O on 4 cations at 2.01 Å, -1.31 e"]}, "layers_of_cations_from_the_top": {"coordination": [4.9, 4.9, 4.9, 4.9, 4.9, 4.9], "bond_A": [1.935, 1.929, 1.93, 1.93, 1.929, 1.935], "bader_charge_e": [1.94, 1.96, 1.96, 1.96, 1.96, 1.94]}, "spacings_between_them_A": [2.991, 2.969, 2.972, 2.969, 2.99], "their_changes_from_the_crystal's_percent": [0.5, -0.1, -0.1, -0.1, 0.5], "each_face's_anions_and_any_foreign_ones_inside": {"top": ["1 O on 2 cations at 1.82 Å, -1.26 e", "2 O on 3 cations at 1.91 Å, -1.30 e", "2 O on 4 cations at 2.00 Å, -1.31 e", "1 OH on 1 cation at 1.94 Å, -0.67 e", "1 OH on 2 cations at 1.88 Å, -0.63 e", "1 OH2 on 1 cation at 2.01 Å, +0.02 e"], "bottom": ["1 O on 2 cations at 1.82 Å, -1.26 e", "2 O on 3 cations at 1.91 Å, -1.30 e", "2 O on 4 cations at 2.00 Å, -1.31 e", "1 OH on 1 cation at 1.94 Å, -0.67 e", "1 OH on 2 cations at 1.88 Å, -0.63 e", "1 OH2 on 1 cation at 2.01 Å, +0.02 e"]}, "cell_A": [[6.084, 0.0, 0.0], [0.0, 5.813, 0.0], [0.0, 0.0, 33.0]], "fractional_positions": {"H": "0.5744 0.0436 0.7875; 0.1733 0.9937 0.7796; 0.4944 0.6908 0.7767; 0.0048 0.7863 0.7765; 0.2433 0.4548 0.2235; 0.7539 0.5504 0.2233; 0.0747 0.2474 0.2204; 0.6735 0.1978 0.2125", "O": "0.0180 0.9618 0.7729; 0.4691 0.9557 0.7721; 0.0001 0.5253 0.7695; 0.4980 0.5200 0.7690; 0.7469 0.2109 0.7137; 0.2470 0.2141 0.7113; 0.7502 0.7666 0.7078; 0.2495 0.7647 0.7070; 0.5000 0.9702 0.6528; 0.9977 0.9711 0.6523; 0.9984 0.5197 0.6497; 0.5000 0.5190 0.6496; 0.2497 0.2367 0.5913; 0.7488 0.2365 0.5912; 0.2491 0.7521 0.5888; 0.7489 0.7520 0.5887; 0.9992 0.4687 0.5304; 0.4990 0.4688 0.5302; 0.9993 0.0195 0.5277; 0.4989 0.0194 0.5277; 0.7493 0.2219 0.4723; 0.2490 0.2218 0.4722; 0.7493 0.7725 0.4697; 0.2491 0.7727 0.4696; 0.4993 0.4892 0.4112; 0.9991 0.4891 0.4112; 0.4996 0.0047 0.4088; 0.9987 0.0045 0.4087; 0.7482 0.7220 0.3503; 0.2499 0.7214 0.3503; 0.2506 0.2699 0.3476; 0.7482 0.2709 0.3472; 0.9988 0.4764 0.2930; 0.4980 0.4744 0.2922; 0.0012 0.0269 0.2887; 0.5014 0.0301 0.2863; 0.7504 0.7212 0.2310; 0.2481 0.7158 0.2305; 0.7790 0.2854 0.2279; 0.2300 0.2793 0.2271", "Ga": "0.7569 0.4921 0.7383; 0.2410 0.4903 0.7375; 0.4968 0.0021 0.7142; 0.9978 0.0048 0.7125; 0.7485 0.7290 0.6474; 0.2499 0.7274 0.6473; 0.4994 0.2422 0.6228; 0.9991 0.2441 0.6224; 0.9990 0.7453 0.5573; 0.4991 0.7451 0.5573; 0.2492 0.2601 0.5327; 0.7490 0.2603 0.5327; 0.4993 0.9811 0.4672; 0.9991 0.9813 0.4672; 0.7491 0.4963 0.4427; 0.2492 0.4960 0.4427; 0.2493 0.9969 0.3775; 0.7490 0.9988 0.3771; 0.9984 0.5137 0.3527; 0.4998 0.5120 0.3526; 0.2505 0.2361 0.2875; 0.7514 0.2390 0.2858; 0.0073 0.7508 0.2625; 0.4914 0.7489 0.2617"}}, "notes_on_the_results": {"doubts": ["The bare film that its change counts from lies on another cut of the crystal, so that change includes rearranging the film from one cut to the other."]}, "run_times": ["a search of the faces with the learned potential PET-MAD, 6 runs (30 to 72 atoms): 122 to 467 s each on 16 vCPUs (AMD EPYC, Intel Xeon).", "relaxations with the learned potential PET-MAD, 4 runs (30 to 72 atoms): 32 to 37 s each on 8 vCPUs (AMD EPYC, Intel Xeon).", "a film's PBEsol single point in Quantum ESPRESSO (30 atoms): 456 s on 16 vCPUs (AMD EPYC).", "a crystal's PBEsol single point in Quantum ESPRESSO (10 atoms): 83 s on 8 vCPUs (AMD EPYC)."]}